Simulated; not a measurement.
{"formula": "CaScMg4", "space_group": "C2/m", "property": "plasma frequency and Fermi velocity", "method": {"name": "r²SCAN", "program": "The DFT code and BoltzTraP2 26.3.1", "known_error": "In our tests on 28 metals, its plasma frequencies missed the measured ones by 13% in the median and were mostly too high, most of all in the magnets Fe and FeSn, at 1.7 and 2.6 times the measured."}, "notes": ["BoltzTraP2 interpolated the bands from 8004 irreducible k-points. The sums over the Fermi surface are at 300 K, without spin–orbit coupling. The plasma frequency is Drude's, unscreened. All electrons are taken to have one mean free path λ, which isn't calculated. Correlations that make electrons heavier are left out."], "structure": {"cell": {"a": 13.019, "b": 3.427, "c": 7.112, "beta": 106}, "sites": [["Ca", "2a", 0, 0, 0], ["Sc", "2c", 0, 0, 0.5], ["Mg", "4i", 0.3179, 0, 0.1797], ["Mg", "4i", 0.3297, 0, 0.6422]], "relaxed_in": "r²SCAN", "starting_structure": "a calculated one from the Alexandria database"}, "values": {"plasma_frequency_eV": 4.12, "rms_fermi_velocity_1e5_m_per_s": 5.28, "resistivity_times_mean_free_path_1e-16_ohm_m2": 16.1, "lowest_plasma_frequency_eV": 3.91, "highest_plasma_frequency_eV": 4.22, "resistivity_times_mean_free_path_along_best_axis_1e-16_ohm_m2": 14.0, "resistivity_times_mean_free_path_along_worst_axis_1e-16_ohm_m2": 18.5}, "ground_state": {"method": "r²SCAN", "program": "dft", "energy_above_hull_meV_per_atom": 67, "magnetic_order": "none"}, "notes_on_the_results": {"notes": ["The plasma frequency is 4.22 eV at 5° from a, 4.21 along b and 3.91 at 5° from the normal to the ab plane, with a root mean square of 4.12. On their own k-mesh, these sums have 0.59 states per eV and atom at the Fermi level.", "The resistivity times λ is 14.0 × 10⁻¹⁶ Ω m² at 7° from a, 16.5 along b and 18.5 at 7° from the normal to the ab plane, with a harmonic mean of 16.1."]}, "run_times": {"this_property": ["r²SCAN single point with band energies (6 atoms, 288 k-points, bands at 144 k-points): 20 s on 4 vCPUs (Intel Xeon).", "r²SCAN single point with band energies, 10 runs (6 atoms, 288 k-points): from 6 s (bands at 320 k-points) to 45 s (bands at 2,668 k-points) on 16 vCPUs, summing to 3.2 min.", "BoltzTraP2, band interpolation and Boltzmann transport, 4 runs (6 atoms, 5 bands): from 5 s (144 irreducible k-points) to 39 s (2,770 irreducible k-points) on 4 vCPUs (AMD EPYC), summing to 61 s.", "BoltzTraP2, band interpolation and Boltzmann transport (6 atoms, 5 bands, 8,004 irreducible k-points): 2.4 min on 32 vCPUs (AMD EPYC).", "Together these used 2.2 vCPU-hours."]}}